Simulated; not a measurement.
{"material": "amorphous Hf₅₉Si₂₃Y₁₈ oxynitride with 24% N", "nominal_atomic_percent": {"Hf": 21.81, "N": 15.13, "O": 47.91, "Si": 8.5, "Y": 6.65}, "how_its_cells_were_made": "The learned potential PET-MAD-S 1.6 cooled 6 melts of about 100 atoms (starting temperature 4300 to 4500 K) at 96 to 99 K/ps, with its pressure corrected to DFT's, to 45% of their starting temperature, and then to 300 K in a few ps. VASP, in r²SCAN+rVV10 without spin, then relaxed each glass's atoms and volume at 0 K. Springs kept the hot anions from pairing. So fast a quench leaves more disorder than a real glass has, and the composition may really crystallise or unmix.", "cells": 6, "density": {"method": "The volume that VASP's r²SCAN+rVV10 gave after the learned potential's quench.", "known_error": "It was 4% from the measured density (root mean square) in 45 oxide glasses and dense films.", "g_per_cm3": 7.35}, "thermal_conductivity": {"method": "Calculated by the harmonic theory of Allen and Feldman, in r²SCAN+rVV10 without spin, by our plane-wave PAW DFT code. That relaxed each cell's atoms again at its volume, to 0.003 eV/Å, and found its force constants by perturbation theory, at 500 eV and Γ. They were interpolated to 4×4×4 wavevectors, with the long-ranged forces of the Born charges. A mode's diffusivity sums its couplings to the others by the heat flux, and we gave that sum's delta function a Gaussian's standard deviation of 1.2 meV, which is four spacings of the lower half of the modes. The modes have Bose–Einstein statistics, and the structure is frozen at every temperature. Anharmonicity, the long free paths of sound waves, any electrons' heat and a film's interfaces are left out.", "known_error": "It usually reads low, and it failed its check on films. For about 55 bulk oxide glasses at room temperature, it gave a median 0.8 of the measured value, and 0.65 to 1.1 for eight in ten. About a quarter of those were measured as diffusivities, which we multiplied by our own heat capacities. For 19 oxide and nitride films the median was 0.8 too, but that range was 0.5 to 1.6, and it predicted the changes between one laboratory's films no better than assuming none. In–Zn and In–Ga–Zn oxides read 0.45 to 0.75, and no oxide of Hf or Zr could be checked. Other temperatures are nearly unchecked, and the cold values can be much lower still, as Si₃N₄'s was at 100 K.", "numerical_tests": "In tests on three to fourteen oxide cells each, other k-points, a higher cutoff or HSE06 moved the value at 300 K by under 2%. Twice the atoms moved Al₂O₃'s by 2%, and SiO₂'s by −1 ± 8%. VASP's force constants, with our own sum, agreed within 3% in two cells.", "cautions": ["Some of these results are doubtful; see the notes after them."], "at_300_k_w_per_m_k": 0.735, "its_standard_error_over_the_cells": 0.009, "by_cell_at_300_k_w_per_m_k": {"1": 0.746, "2": 0.753, "3": 0.711, "4": 0.76, "5": 0.713, "6": 0.727}, "thermal_diffusivity_at_300_k_mm2_per_s": 0.316, "by_temperature_w_per_m_k": {"100 K": 0.373, "150 K": 0.507, "200 K": 0.607, "250 K": 0.681, "300 K": 0.735, "400 K": 0.804, "500 K": 0.844, "600 K": 0.868}, "notes_on_the_results": {"cautions": ["In cells 1 and 2, some interpolated modes away from Γ are imaginary, and are left out."]}}, "minimum_thermal_conductivity": {"method": "Cahill and Pohl's formula, for comparison, with the speeds of sound from Voigt's averages of VASP's r²SCAN+rVV10 elastic constants. For those a learned potential proposed how the ions follow a strain.", "known_error": "For about 75 oxides and nitrides, the value at 300 K was a median 1.0 times the measured one, and 0.7 to 1.6 for eight in ten. Such cells' Young's moduli average about a fifth under the measured ones, so the speeds are probably a tenth low.", "longitudinal_and_transverse_speeds_km_per_s": [5.08, 2.62], "at_300_k_w_per_m_k": 0.93, "at_high_temperature_w_per_m_k": 1.0}, "thermodynamics": {"method": "Our harmonic sums over the same r²SCAN+rVV10 modes of our DFT code, at constant volume.", "known_error": "They weren't checked against measurements. They leave out anharmonicity, expansion, the glass transition and the configurational entropy.", "heat_capacity_j_per_g_k": {"100 K": 0.132, "150 K": 0.196, "200 K": 0.247, "250 K": 0.286, "300 K": 0.316, "400 K": 0.357, "500 K": 0.381, "600 K": 0.396}, "vibrational_entropy_at_300_k_j_per_k_and_mole_of_atoms": 19.1, "zero_point_energy_mev_per_atom": 74.9}, "vibrations": {"method": "Our sums over the same harmonic r²SCAN+rVV10 modes and Allen–Feldman diffusivities of our DFT code, with the cells pooled. A participation ratio is 1 where all atoms share a mode's energy equally.", "known_error": "They weren't checked against measurements. In four cells of various glasses, VASP's wavenumbers agreed within about 5 cm⁻¹ (root mean square). So small a cell describes the lowest band poorly, and overstates a localised mode's participation ratio.", "columns": ["per cent of the modes", "their mean diffusivity in mm²/s", "per cent of the conductivity at 300 K", "their mean participation ratio at Γ", "per cent of the infrared intensity at Γ, by the Born charges of every cell"], "by_wavenumber_per_cm": {"0 to 100": [9.2, 0.553, 22.0, 0.21, 0.8], "100 to 200": [18.4, 0.352, 27.2, 0.28, 4.5], "200 to 300": [14.8, 0.255, 14.7, 0.35, 12.3], "300 to 400": [12.4, 0.272, 11.7, 0.33, 17.7], "400 to 500": [12.8, 0.27, 10.4, 0.31, 16.8], "500 to 600": [10.6, 0.272, 7.3, 0.27, 14.9], "600 to 700": [6.8, 0.284, 4.0, 0.24, 8.3], "700 to 800": [5.1, 0.173, 1.5, 0.15, 6.0], "800 to 900": [4.5, 0.128, 0.7, 0.11, 7.4], "900 to 1000": [3.6, 0.113, 0.4, 0.08, 6.8], "1000 to 1100": [1.5, 0.077, 0.1, 0.04, 3.7], "1100 to 1200": [0.3, 0.108, 0.0, 0.02, 0.8]}}, "dielectric_response": {"method": "Perturbation theory in r²SCAN+rVV10 by our DFT code, on a shifted 2×2×2 mesh, with the ions' part from the harmonic modes at Γ. One soft mode can dominate that part in a cell, so these are medians over every cell.", "known_error": "These weren't themselves checked against measurements. In 356 oxide cells both constants were a median 2% above those of a method in VASP, whose static constant erred by about 25% against measured oxides. That one was 1.6 to 1.8 times too high for five of nine films with much La or Zr, and only 0.4 to 0.6 of the four highest measured constants, those of Nb₂O₅, SrTa₂O₆, LaLuO₃ and a bismuth borate.", "electronic_dielectric_constant": 4.38, "static_dielectric_constant": 17.4, "mean_born_charges_e": {"Hf": 4.76, "N": -2.84, "O": -2.41, "Si": 3.43, "Y": 3.89}}, "run_times": ["r²SCAN+rVV10 relaxation, perturbation theory with a field and Allen–Feldman sums in our DFT code, 6 runs (100 to 103 atoms): 608 to 847 s each on 16 vCPUs (AMD EPYC)."]}